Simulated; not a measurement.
{"step": "As–H → H in one of that atom's back bonds", "site": "a dangling bond on As, backed by one As, one Ga and one In", "place": "1.3 Å into the In₀.₅Ga₀.₅As from interface 1, the upper As-terminated (001) face of In₀.₅Ga₀.₅As under Al₂O₃", "stack": "Al₂O₃ on As-terminated In₀.₅Ga₀.₅As(001)", "series": ["H that leaves one passivated site, to end in a back bond (at H105, a dangling bond on As, backed by one As, one Ga and one In) in a stack of Al₂O₃ on As-terminated In₀.₅Ga₀.₅As(001), by the charge", "the step X–H → H in one of that atom's back bonds (X is the site's own atom), at the dangling bonds in a stack of Al₂O₃ on As-terminated In₀.₅Ga₀.₅As(001)"], "model": "The clean cell has 247 atoms and is 11.8 × 11.7 Å in the plane. It repeats 20 Å of In₀.₅Ga₀.₅As and 12 Å of amorphous Al₂O₃, with no vacuum. The cell is a periodic stack of 20 Å of In₀.₅Ga₀.₅As(001), at its own r²SCAN lattice in the plane, and 12 Å of amorphous Al₂O₃, of about 3.2 g/cm³. The alloy is ordered, with In and Ga in alternate planes that are normal to the interface. The channel's two faces have 13 As–Al and 4 As–H bonds, and 4 As–As between their own atoms. The film has just enough oxygen to close every shell. The learned potentials NEP89 and PET-MAD melted the film and cooled it over about 110 ps, with restraints that kept the faces' chosen bonds, the layers and a small dipole, and kept it from crystallising. It was chosen from several such quenches for a clean gap and a weak field in the channel, in r²SCAN. r²SCAN made and undid 12 defects in it, to let it settle, and relaxed its atoms and its period. A real interface has many local structures, and this is only one model. Its faces' As was allowed to bond to the film's metal but not to O, which sets a large dipole. Seven As atoms there are threefold. In HSE06 the film's bands, and probably its defects' levels with them, lie 1.7 eV lower against the channel than on a cation-terminated (001) face, and the barrier for electrons is 1.1 eV in place of 2.8. Measured barriers are nearer the latter.", "method": "Plane-wave PAW DFT, with waves that fade out about a cutoff of 510 eV and end at 561, the one k-point (¼, ¼, ¼) and 0.01 eV of Gaussian smearing. A model of springs sketched routes for this step, with its possible partners and the sides from which they meet. PET-MAD and another learned potential followed those, and proposed 5 routes. The meta-GGA r²SCAN took a single point at each one's top, and relaxed the ends of each, with all atoms free in a fixed lattice.", "no_result": "No barrier could be calculated, as no route that was tried had both two stable ends and a converged band.", "each_route_in_r²SCAN": ["Both its ends relaxed to the same bonds.", "Its end relaxed to the start's bonds, or most of the way.", "Both its ends relaxed to the same bonds.", "Both its ends relaxed to the same bonds.", "Both its ends relaxed to the same bonds."], "what_one_route's_ends_relaxed_to_in_r²SCAN": {"start": [{"atom": "H248", "bonds_angstrom": {"As99": 1.516}}, {"atom": "As99", "bonds_angstrom": {"H248": 1.516, "As104": 2.501, "Ga92": 2.586, "In91": 2.645}, "bond_angles_degrees": [96.9, 103.8, 107.2, 110.3, 115.4, 121.0]}, {"atom": "Ga92", "bonds_angstrom": {"As83": 2.465, "As84": 2.486, "As100": 2.528, "As99": 2.586}, "bond_angles_degrees": [90.3, 102.2, 110.4, 112.6, 113.1, 128.3]}], "end": [{"atom": "H248", "bonds_angstrom": {"As99": 1.569}}, {"atom": "As99", "bonds_angstrom": {"H248": 1.569, "As104": 2.473, "In91": 2.637}, "bond_angles_degrees": [92.2, 100.8, 101.5]}, {"atom": "Ga92", "bonds_angstrom": {"As84": 2.424, "As83": 2.438, "As100": 2.459}, "bond_angles_degrees": [107.2, 117.9, 130.5]}]}, "run_times": ["r²SCAN relaxation (247 atoms): 162 s on 16 vCPUs (AMD EPYC).", "r²SCAN single point with a search for lower states in the DFT code (247 atoms): 108 s on 32 vCPUs (AMD EPYC).", "sketches of the reaction's routes from a model of springs: 5 s on 2 vCPUs (AMD EPYC).", "searches for saddles and their ends with a learned potential, and not DFT (247 atoms): 18 s on one shared H100.", "r²SCAN single point, 5 runs (247 atoms): 122 to 230 s each on 16 vCPUs (AMD EPYC, AMD EPYC 9755, Intel Xeon, Intel Xeon 6975P-C).", "r²SCAN relaxation of a reaction's end in the DFT code, 7 runs (247 atoms): 137 to 320 s each on 16 vCPUs (AMD EPYC, AMD EPYC 9755, Intel Xeon, Intel Xeon 6975P-C).", "search of the reaction's routes with the learned potential PET-MAD (247 atoms): 1,032 s on 16 vCPUs (AMD EPYC).", "r²SCAN relaxation of a reaction's end in the DFT code, 3 runs (247 atoms): 16 to 20 s each on one H100."]}